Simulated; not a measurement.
{"formula": "CoIn2TeO8", "space_group": "Cmmm", "property": "band gap", "method": {"name": "HSE06, without phonons or spin–orbit coupling", "program": "dft", "known_error": "In our tests on 44 magnetic insulators of 3d metals, HSE06 missed the measured gap, mostly an edge of absorption, by 0.7 eV on average, and was usually too wide."}, "notes": ["Those differ slightly, which adds to the error of any difference between the runs, and can by itself fail a check.", "Whether the gap is direct is judged in the zone of the magnetic cell, which is twice as large as the crystal's primitive cell and folds its bands.", "HSE06 can hold up moments and open a false gap in a compound that is really a metal, as many with one d electron or a mixed valence are.", "HSE06 with spin–orbit coupling isn't set up here for magnets.", "Spin–orbit coupling, which is left out, may change this gap.", "The remaining notes are on the crystal's structure and ground state.", "r²SCAN+U can choose the wrong magnetic order, or give one to a crystal that really has none."], "caution": "The crystal's structure or ground state is in some doubt; see the notes after the results.", "structure": {"cell": {"a": 6.502, "b": 6.831, "c": 6.328}, "sites": [["Co", "2a", 0, 0, 0], ["In", "4l", 0, 0.5, 0.2456], ["Te", "2d", 0, 0, 0.5], ["O", "4g", 0.2763, 0, 0], ["O", "4h", 0.2918, 0, 0.5], ["O", "8n", 0, 0.1821, 0.2625]], "relaxed_in": "r²SCAN+U (U = 2.3 eV on Co)", "starting_structure": "a guess, made by putting other elements into a known structure and scaling its cell"}, "values": {"band_gap_eV": 0.39, "gap_type": "indirect", "least_direct_gap_eV": 0.52, "band_gap_with_spin_orbit_eV": null, "sizes_of_the_largest_moments_within_atomic_spheres_μB": {"Co": 2.4}}, "ground_state": {"method": "r²SCAN+U", "program": "dft", "energy_above_hull_meV_per_atom": 147, "band_gap_eV": 0.0, "band_gap_with_spin_orbit_eV": 0.0, "magnetic_order": "antiferromagnetic", "kind_of_order_is_decided_in_this_method": false}, "notes_on_the_results": {"notes": ["HSE06's result is from a start with the d or f orbitals filled another way.", "From the usual start a spin shrank or turned over, and the run ended 18 meV per atom higher, with no atom moved.", "The remaining notes are on the crystal's structure and ground state.", "The magnetic order is undecided, since the lowest states are too close to rank with confidence.", "The crystal comes out as a metal with its U, which suits insulators: a U favours moments, and an order of charges or orbitals that would open a gap can be missed."]}, "run_times": {"this_property": ["HSE06 single point with band energies (24 atoms, 54 k-points, bands at 14 k-points, spin-polarised): 2.3 min on 16 vCPUs (AMD EPYC).", "PBEsol+U single point, 2 runs (24 atoms, 3×3×3 k-mesh, spin-polarised): 11 to 12 s each on 4 vCPUs (AMD EPYC).", "PBEsol+U search for the lowest filling of the orbitals (24 atoms, 3×3×3 k-mesh, spin-polarised, light settings): 99 s on 4 vCPUs (AMD EPYC).", "HSE06 single point with band energies, 2 runs (24 atoms, 54 k-points, spin-polarised): 8.1 min (bands at 7 k-points) and 12 min (bands at 14 k-points) on 16 vCPUs (AMD EPYC).", "Together these used 6.0 vCPU-hours."]}}